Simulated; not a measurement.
{"formula": "Hf4MnPd", "space_group": "P4/mmm", "property": "relaxed structure and formation energy", "method": {"name": "r²SCAN", "program": "dft", "known_error": "On magnetic metals in our tests, it missed measured formation enthalpies by 0.08 eV per atom and volumes by 2% on average. Its competing phases and elements may have used any of our builds. Put on one zero, their energies agreed within 0.13 meV per atom in nine of ten, but about one magnetic run in fifty ended in another state."}, "notes": ["A learned potential took the relaxation's first steps, and DFT finished it. No distortion of lower symmetry was looked for, except any that an order of spins or orbitals brings, so the crystal may be unstable against one.", "The values with spin–orbit coupling rest on a further run, with no atom moved and the spins started along c. All the others leave it out.", "The hull is built from a list of measured and predicted phases of these elements, in the same method. Most of those were relaxed by a learned potential and then loosely by DFT, which in a few left the potential's cell as it was.", "In our tests the cohesive energies of 22 transition metals missed by 0.4 eV per atom on average, and a compound carries its elements' errors in proportion.", "The states at the Fermi level are averaged over about 0.1 eV.", "A label such as Hf1 counts that element's sites, in the structure's order.", "The formation energy is relative to hcp Hf, antiferromagnetic δ-Mn (lower in r²SCAN than its usual form) and fcc Pd (ferromagnetic in r²SCAN, unlike the real metal; the moments lower that metal by about 10 meV per Pd atom).", "Our list of phases has no other structure of this formula, so none was compared.", "r²SCAN can give a metal moments that are too large, or that the real one lacks, and can choose the wrong order."], "values": {"formation_energy_eV_per_atom": -0.247, "energy_above_hull_meV_per_atom": 58, "cohesive_energy_eV_per_atom": 5.71, "band_gap_eV": 0.0, "states_at_fermi_level_per_eV_per_atom": 0.88, "unenhanced_sommerfeld_coefficient_mJ_per_K2_per_mol_of_atoms": 2.09, "density_g_per_cm3": 12.37, "volume_Å3_per_atom": 19.58, "magnetic_order": "ferromagnetic", "kind_of_order_is_decided_in_this_method": true, "net_moment_μB_per_formula_unit": 3.72, "formation_energy_with_spin_orbit_eV_per_atom": -0.251, "band_gap_with_spin_orbit_eV": 0.0, "states_at_fermi_level_with_spin_orbit_per_eV_per_atom": 0.91, "dimensions_of_bonding": 3, "is_polar": false, "nearest_neighbours_Å": {"Hf–Pd": 2.87, "Hf–Mn": 2.94}, "neighbours": {"Hf1": "4 Pd at 2.87 Å and 9 Hf (4 at 3.07, 4 at 3.21 and 1 at 3.51 Å)", "Hf2": "4 Mn at 2.94 Å and 9 Hf (4 at 3.07, 4 at 3.21 and 1 at 3.75 Å)", "Mn": "8 Hf at 2.94 Å and 4 Mn at 3.21 Å [cuboctahedron]", "Pd": "8 Hf at 2.87 Å and 4 Pd at 3.21 Å [distorted cuboctahedron]"}, "lowest_mixture_of_other_formulas": [{"formula": "Hf2Pd", "space_group": "I4/mmm", "share_of_atoms": 0.5, "formation_energy_eV_per_atom": -0.514, "structure_is_from": "the Materials Project"}, {"formula": "HfMn2", "space_group": "P6_3/mmc", "share_of_atoms": 0.25, "formation_energy_eV_per_atom": -0.192, "structure_is_from": "the Materials Project"}, {"formula": "Hf", "share_of_atoms": 0.25}], "energy_above_that_mixture_meV_per_atom": 58}, "structure": {"cell": {"a": 3.211, "c": 11.39}, "sites": [["Hf", "2g", 0, 0, 0.3458], ["Hf", "2h", 0.5, 0.5, 0.1645], ["Mn", "1a", 0, 0, 0], ["Pd", "1d", 0.5, 0.5, 0.5]], "relaxed_in": "r²SCAN", "before_relaxation": {"source": "a calculated one from the Alexandria database", "space_group": "P4/mmm", "cell": {"a": 3.243, "c": 10.632}, "sites": [["Hf", "2g", 0, 0, 0.3364], ["Hf", "2h", 0.5, 0.5, 0.1447], ["Mn", "1a", 0, 0, 0], ["Pd", "1d", 0.5, 0.5, 0.5]]}}, "run_times": {"relaxation_and_ground_state": ["The learned potential PET-OMat, first guess at the structure, which DFT may not use (6 atoms): 8 s on 4 vCPUs (AMD EPYC).", "r²SCAN single point, 9 runs (spin-polarised): from 15 s (6 atoms, 392 k-points, light settings) to 81 s (6 atoms, 1,024 k-points) on 4 vCPUs (Intel Xeon), summing to 5.3 min.", "r²SCAN single point, 6 runs (spin-polarised): from 14 s (12 atoms, 216 k-points, light settings) to 1.8 min (24 atoms, 256 k-points) on 16 vCPUs, summing to 4.0 min.", "r²SCAN relaxation, 3 runs (spin-polarised): from 16 s (6 atoms, 384 k-points, 8 steps) to 80 s (24 atoms, 84 k-points, 6 steps) on 16 vCPUs (AMD EPYC), summing to 2.8 min.", "r²SCAN single point with band energies (6 atoms, 1,024 k-points, bands at 168 k-points, spin-polarised): 21 s on 16 vCPUs (AMD EPYC).", "r²SCAN single point with density of states (6 atoms, 243 k-points, 1,944-point k-mesh for the density of states, spin-polarised): 9 s on 16 vCPUs (AMD EPYC).", "r²SCAN+SOC single point with density of states (6 atoms, 243 k-points, 1,944-point k-mesh for the density of states): 35 s on 16 vCPUs (AMD EPYC).", "Together these used 2.5 vCPU-hours."]}}